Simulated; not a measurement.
{"formula": "Tl3Y3USe8", "space_group": "R-3m", "property": "magnetic ground state among collinear orders", "method": {"name": "r²SCAN+rVV10", "program": "dft", "known_error": "On compounds of Ce, Yb and the actinides in our tests, it told rightly whether a magnet has a net moment or is an antiferromagnet in 29 of 41, and gave moments to 30 of 43 that have no magnetic order. Its competing phases and elements may have used any of our builds. Put on one zero, their energies agreed within 0.13 meV per atom in nine of ten, but about one magnetic run in fifty ended in another state."}, "notes": ["The moments are spins alone, and a site's is that within a sphere whose radius is about 0.4 of its atom's shortest bond.", "A label such as Se2 counts that element's sites, in the structure's order.", "A partly filled 5f shell has several states in r²SCAN, and a calculation can end in one that is up to 0.1 eV per atom above the lowest, with another gap and another ranking of the magnetic orders.", "The moments on uranium are the spins alone, without the orbital moment, which opposes the spin and is usually as large or larger. The real moments on uranium, and their order, may be quite different, or they may vanish.", "r²SCAN puts the filled 5f levels of uranium too high and the empty ones too low, so the real gap may be much wider than r²SCAN's. The ground state leaves out spin–orbit coupling, which may narrow or close its gap."], "caution": "Some of these results are doubtful; see the notes after them.", "structure": {"cell": {"a": 8.275, "c": 23.082}, "sites": [["Tl", "9d", 0.5, 0, 0.5], ["Y", "9e", 0.5, 0, 0], ["U", "3a", 0, 0, 0], ["Se", "6c", 0, 0, 0.2648], ["Se", "18h", 0.1659, 0.8341, 0.0682]], "relaxed_in": "r²SCAN+rVV10", "starting_structure": "a calculated one from the Alexandria database"}, "values": {"magnetic_order": "ferromagnetic", "kind_of_order_is_decided_in_this_method": false, "net_moment_μB_per_formula_unit": 2.0, "magnetisation_T": 0.051, "site_moments_μB": {"U": 2.0, "Se2": -0.03}, "list_of_orders": [{"order": "spins opposed in none of the U–U pairs at 8.27 Å and all at 9.05 Å", "energy_meV_per_magnetic_atom": 0.0}, {"order": "parallel spins", "energy_meV_per_magnetic_atom": 0}, {"order": "spins opposed in all of the U–U pairs at 8.27 Å and all at 9.05 Å", "energy_meV_per_magnetic_atom": 1.4}, {"order": "spins opposed in all of the U–U pairs at 8.27 Å and none at 9.05 Å", "energy_meV_per_magnetic_atom": 1.4}]}, "ground_state": {"method": "r²SCAN+rVV10", "program": "dft", "energy_above_hull_meV_per_atom": null}, "notes_on_the_results": {"notes": ["By their coarse meshes of k-points, the list's energies can be several meV off.", "The magnetic order is undecided, since the lowest states are too close to rank with confidence. One of them has opposed spins and no net moment, and the values are for another. The spins lie 8.3 Å or more apart and hardly couple, so they would be paramagnetic at all but the lowest temperatures.", "This is the lowest state found from seven collinear starts. The list's distances and energies, per U, are from rougher runs with fewer k-points, on the structure relaxed from parallel spins. With the full k-points, and relaxed only where that promised a gain, the best other state lies within 0.1 meV per U of it. In the rougher runs, an opposed order at +1.4 meV per U has a gap in r²SCAN+rVV10 that is 0.08 eV wider than parallel spins'. The list leaves out further states, from +1.6 up.", "An order of the f orbitals shifts atoms by up to 0.02 Å, which is averaged out in the structure that is given.", "The f electrons can settle in several states here, and a plain start needn't reach the lowest. So after a first relaxation and search of the magnetic orders, the DFT code searched for it, on coarse settings and with no symmetry imposed. The r²SCAN+rVV10 structure and order were then found again, starting from that search's orbitals, which may have less symmetry than the structure that is given. A lower state may still exist, as in a larger cell. The starts and orders that this record tells of are the second search's. Each search of the orbitals was also tried with a negligible U, of 10⁻⁶ eV, which can change where it ends. The crystal isn't compared with competing phases, since their orbitals weren't searched in that way. The ground state wasn't run with spin–orbit coupling, since such a run can't be started from chosen orbitals here."]}}